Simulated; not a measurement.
{"material": "amorphous Si₀.₈Sm₀.₂O₁.₉ on 4H-SiC", "family": "amorphous insulators on GaN and silicon carbide", "design": {"channel": "4H-SiC", "host": "Si", "guest": "Sm", "share": 0.2, "nitrogen": 0}, "what": "one cell of amorphous Si₀.₈Sm₀.₂O₁.₉", "formula": "Sm8O76Si32", "method": "Quenched from the melt with the learned potential PET-MAD, which also gave the vibrations, and relaxed with its cell in r²SCAN (our DFT code). The gap with vibrations is from one snapshot, so its difference from the gap at rest is noisy. A gap is at Γ. It passes over one filled level for every 20 anions, and up to as many empty ones that are spread over fewer than ten atoms. The optical permittivity is from r²SCAN in VASP.", "check_against_measurements": {"summary": "Barriers for holes were compared with 18 photoemission values from three groups, mostly of simple oxides on GaN. A change of insulator within one group's values was 0.63 eV off, against 1.03 eV for predicting no change, but among the metal oxides alone it was hardly better than predicting no change. Barriers for electrons failed the same check (1.6 eV off, no better than no change), and oxynitrides, the interface's own dipole and the other properties are unchecked.", "properties": {"barrier for holes": {"bar": "missed, with an error in a change of 0.63 eV, where 0.5 was allowed and predicting no change gives 1.03", "least_change_taken_as_resolved": "0.65 eV"}}, "failed": {"barrier for electrons": "an error in a change of 1.63 eV, against a bar of 0.50 and 1.60 for predicting no change"}}, "known_limit": "Against 12 measured cases on GaN and SiC, ten of this method's conduction edges were within about 0.8 eV, as often high as low. MgO's was about 3 eV too low, and that of an oxide of Al and Ti 1.5 eV too high. So a change in the barrier for electrons between insulators was no better than predicting none. Where our DFT code holds a lanthanide's 4f shell in the core, it uses pslibrary's PAW files with an added f projector. That projector was set by agreement with VASP, so a repeat in VASP isn't wholly independent.", "caveats": ["The learned potential treated Sm as Y. DFT has Sm with its 4f shell in the core, so the edges leave out any 4f levels.", "By our own rule, a cell is partly crystallised if its cations' strongest Bragg peak is over half a perfect crystal's. Glassy ones have 0.15 to 0.4 of it, and some lie between.", "The hybrid's gaps of these glasses can miss those of real films by about 2 eV either way. Silica's is 9.9 eV against a measured 8.9 (Afanas'ev and Stesmans, 2000), and MgO's barriers on GaN are 2.3 eV for holes and 0.1 for electrons, against a measured 1.2 and 2.8 (Supardan and colleagues, 2019)."], "quench_ps": 13.8, "partly_crystallised": false, "density_g_cm3": 3.029, "optical_permittivity_zz": 2.347, "gap_ev": {"r2scan": 5.287, "hse06": 6.337, "dielectric_dependent_pbe0": 8.817, "dielectric_dependent_pbe0_with_vibrations": 8.455}, "cations": {"Si": {"anions_around": 4.0, "median_bond_angstrom": 1.625}, "Sm": {"anions_around": 5.75, "median_bond_angstrom": 2.361}}, "largest_force_left_ev_angstrom": 0.039, "structure_from_learned_potential": {"lattice_angstrom": [[12.141, 0.0, 0.0], [0.0, 12.141, 0.0], [0.0, 0.0, 12.141]], "sites_fractional": [["O", 0.6108, 0.6852, 0.3833], ["O", 0.3348, 0.7916, 0.515], ["O", 0.066, 0.4946, 0.5817], ["O", 0.8595, 0.3628, 0.6701], ["Si", 0.2969, 0.9865, 0.8903], ["Si", 0.7103, 0.9556, 0.2799], ["Si", 0.1636, 0.4163, 0.6275], ["Si", 0.1589, 0.4143, 0.2848], ["O", 0.3475, 0.2644, 0.0765], ["O", 0.2295, 0.6213, 0.4473], ["O", 0.2194, 0.6761, 0.6624], ["Si", 0.4717, 0.0202, 0.2909], ["O", 0.7426, 0.947, 0.7797], ["O", 0.9157, 0.4739, 0.1341], ["Si", 0.2558, 0.2759, 0.4544], ["Sm", 0.8504, 0.8441, 0.6766], ["Si", 0.8464, 0.2401, 0.6135], ["O", 0.5117, 0.0898, 0.4009], ["O", 0.4136, 0.6344, 0.3283], ["Si", 0.0617, 0.0455, 0.7885], ["O", 0.2287, 0.3096, 0.3286], ["Si", 0.9352, 0.6051, 0.1291], ["O", 0.1089, 0.8454, 0.1194], ["Si", 0.4703, 0.0931, 0.7592], ["O", 0.0582, 0.6375, 0.1745], ["O", 0.5218, 0.3523, 0.9807], ["Si", 0.5818, 0.4266, 0.2506], ["O", 0.1042, 0.3854, 0.1634], ["O", 0.6929, 0.2147, 0.9202], ["O", 0.0618, 0.452, 0.3678], ["O", 0.6953, 0.7612, 0.5823], ["O", 0.2324, 0.7278, 0.2549], ["O", 0.164, 0.1859, 0.4906], ["Si", 0.968, 0.3525, 0.1469], ["O", 0.4975, 0.2044, 0.8247], ["O", 0.2108, 0.6136, 0.8823], ["O", 0.7387, 0.6863, 0.9864], ["O", 0.0095, 0.1505, 0.8631], ["O", 0.6728, 0.9262, 0.9771], ["Si", 0.4039, 0.8908, 0.4665], ["Si", 0.065, 0.2207, 0.9726], ["Si", 0.6362, 0.9097, 0.8475], ["O", 0.6503, 0.3154, 0.2626], ["Sm", 0.6714, 0.6896, 0.182], ["O", 0.9854, 0.6451, 0.4469], ["O", 0.3424, 0.48, 0.0216], ["O", 0.48, 0.6033, 0.5389], ["O", 0.3294, 0.8607, 0.9096], ["Si", 0.565, 0.232, 0.9389], ["O", 0.7156, 0.8625, 0.3765], ["Si", 0.4207, 0.3791, 0.0652], ["Si", 0.789, 0.9239, 0.0443], ["Sm", 0.7814, 0.2373, 0.3356], ["O", 0.8638, 0.7212, 0.805], ["O", 0.5385, 0.9896, 0.8104], ["O", 0.9638, 0.2942, 0.026], ["O", 0.8751, 0.4681, 0.4767], ["O", 0.1111, 0.3004, 0.6686], ["Si", 0.8622, 0.7138, 0.9346], ["Si", 0.7895, 0.4241, 0.57], ["O", 0.4978, 0.1205, 0.6305], ["Sm", 0.5872, 0.6239, 0.6765], ["O", 0.9578, 0.2026, 0.5473], ["Si", 0.0826, 0.1928, 0.5942], ["O", 0.3959, 0.9175, 0.335], ["O", 0.9178, 0.8434, 0.5143], ["O", 0.7596, 0.8892, 0.1701], ["O", 0.6944, 0.5031, 0.6034], ["Sm", 0.8139, 0.1088, 0.8579], ["O", 0.7701, 0.0657, 0.3094], ["O", 0.0972, 0.1247, 0.0561], ["O", 0.9221, 0.2845, 0.2462], ["Si", 0.6422, 0.7928, 0.4645], ["Si", 0.5109, 0.5922, 0.4133], ["O", 0.8813, 0.8354, 0.9953], ["O", 0.4017, 0.09, 0.2028], ["Si", 0.4376, 0.112, 0.5117], ["O", 0.3947, 0.6296, 0.7825], ["O", 0.5355, 0.6912, 0.0237], ["O", 0.6455, 0.5255, 0.1905], ["O", 0.0344, 0.8073, 0.3195], ["Si", 0.6206, 0.6723, 0.9221], ["Si", 0.267, 0.5983, 0.7593], ["Sm", 0.0376, 0.9653, 0.0206], ["Si", 0.9991, 0.5164, 0.4675], ["Si", 0.2819, 0.6245, 0.3237], ["Si", 0.3947, 0.1386, 0.0779], ["O", 0.8051, 0.1436, 0.6873], ["O", 0.1593, 0.9921, 0.8678], ["O", 0.9631, 0.9593, 0.7895], ["O", 0.7613, 0.2932, 0.5165], ["Si", 0.0088, 0.7775, 0.4485], ["O", 0.5316, 0.8632, 0.4934], ["O", 0.1225, 0.798, 0.5172], ["Si", 0.2266, 0.7204, 0.5382], ["O", 0.3739, 0.2236, 0.4799], ["O", 0.9468, 0.6293, 0.9941], ["O", 0.613, 0.5699, 0.8444], ["O", 0.3207, 0.058, 0.0009], ["O", 0.8605, 0.0336, 0.0281], ["Si", 0.1061, 0.7584, 0.2172], ["O", 0.2329, 0.4722, 0.7261], ["O", 0.1519, 0.3089, 0.9278], ["O", 0.4655, 0.4067, 0.1864], ["O", 0.2445, 0.5128, 0.2615], ["Sm", 0.1711, 0.4667, 0.9901], ["O", 0.3615, 0.0028, 0.5261], ["O", 0.5826, 0.9693, 0.2387], ["Sm", 0.3677, 0.6936, 0.9487], ["O", 0.2464, 0.3871, 0.5271], ["O", 0.5192, 0.1422, 0.0299], ["O", 0.3444, 0.0517, 0.7823], ["O", 0.102, 0.0854, 0.6702], ["O", 0.6037, 0.7793, 0.8326], ["O", 0.8426, 0.6723, 0.1896], ["O", 0.5492, 0.4713, 0.3749]]}, "structure_after_r2scan": {"lattice_angstrom": [[12.71, -0.02, -0.23], [-0.02, 12.19, -0.26], [-0.23, -0.26, 11.747]], "sites_fractional": [["O", 0.59, 0.6879, 0.3833], ["O", 0.3263, 0.7899, 0.4932], ["O", 0.0747, 0.4889, 0.5904], ["O", 0.881, 0.3676, 0.6864], ["Si", 0.2998, 0.9904, 0.8846], ["Si", 0.6995, 0.9599, 0.2785], ["Si", 0.1698, 0.4116, 0.6361], ["Si", 0.1496, 0.3967, 0.2815], ["O", 0.3489, 0.2759, 0.0834], ["O", 0.2239, 0.6146, 0.4398], ["O", 0.2381, 0.6744, 0.6626], ["Si", 0.472, 0.017, 0.2801], ["O", 0.749, 0.9611, 0.7824], ["O", 0.9186, 0.4649, 0.1037], ["Si", 0.2509, 0.2677, 0.453], ["Sm", 0.8524, 0.8527, 0.6697], ["Si", 0.8643, 0.2437, 0.6255], ["O", 0.5068, 0.0859, 0.3986], ["O", 0.4016, 0.6116, 0.3296], ["Si", 0.0678, 0.0364, 0.779], ["O", 0.2229, 0.2976, 0.3228], ["Si", 0.9327, 0.5967, 0.1133], ["O", 0.1128, 0.8289, 0.1081], ["Si", 0.4704, 0.0906, 0.758], ["O", 0.059, 0.6215, 0.1488], ["O", 0.5099, 0.3635, 0.9809], ["Si", 0.5839, 0.4304, 0.256], ["O", 0.0866, 0.3653, 0.161], ["O", 0.6782, 0.2316, 0.9284], ["O", 0.0638, 0.4363, 0.3712], ["O", 0.6921, 0.7767, 0.5766], ["O", 0.2347, 0.7031, 0.2328], ["O", 0.1606, 0.1815, 0.4852], ["Si", 0.9572, 0.343, 0.1323], ["O", 0.4883, 0.2063, 0.8257], ["O", 0.2029, 0.6249, 0.8918], ["O", 0.7313, 0.7006, 0.9939], ["O", 0.0197, 0.1423, 0.854], ["O", 0.6837, 0.9503, 0.9816], ["Si", 0.3984, 0.8868, 0.4535], ["Si", 0.0678, 0.2156, 0.9696], ["Si", 0.6467, 0.9257, 0.8472], ["O", 0.6428, 0.3155, 0.2631], ["Sm", 0.6847, 0.6925, 0.1959], ["O", 0.9937, 0.632, 0.4463], ["O", 0.34, 0.4896, 0.0312], ["O", 0.4828, 0.6094, 0.5489], ["O", 0.3289, 0.8697, 0.9201], ["Si", 0.5548, 0.2429, 0.9433], ["O", 0.6908, 0.8583, 0.365], ["Si", 0.4169, 0.3902, 0.0695], ["Si", 0.7962, 0.9327, 0.0486], ["Sm", 0.777, 0.2424, 0.3389], ["O", 0.8324, 0.7211, 0.7951], ["O", 0.5492, 0.9994, 0.8086], ["O", 0.952, 0.2691, 0.0111], ["O", 0.8892, 0.4572, 0.4821], ["O", 0.1221, 0.2947, 0.6742], ["Si", 0.8436, 0.7178, 0.9296], ["Si", 0.8113, 0.4249, 0.5827], ["O", 0.4924, 0.1162, 0.6264], ["Sm", 0.6133, 0.6311, 0.6776], ["O", 0.9639, 0.2088, 0.5471], ["Si", 0.085, 0.19, 0.5914], ["O", 0.406, 0.9078, 0.3167], ["O", 0.9252, 0.8325, 0.499], ["O", 0.7642, 0.8972, 0.1747], ["O", 0.7245, 0.5098, 0.6118], ["Sm", 0.8171, 0.1417, 0.8863], ["O", 0.7564, 0.0655, 0.3296], ["O", 0.1018, 0.1238, 0.056], ["O", 0.9035, 0.2869, 0.232], ["Si", 0.6246, 0.7993, 0.4625], ["Si", 0.5028, 0.5908, 0.4178], ["O", 0.8754, 0.8392, 0.9921], ["O", 0.3993, 0.0902, 0.199], ["Si", 0.4303, 0.1082, 0.505], ["O", 0.3866, 0.634, 0.8148], ["O", 0.5387, 0.7143, 0.0379], ["O", 0.65, 0.5246, 0.1991], ["O", 0.0508, 0.7835, 0.3139], ["Si", 0.6128, 0.6932, 0.9307], ["Si", 0.268, 0.6035, 0.7739], ["Sm", 0.0424, 0.9578, 0.0096], ["Si", 0.0074, 0.5061, 0.4725], ["Si", 0.2759, 0.6062, 0.3159], ["Si", 0.3944, 0.1511, 0.0782], ["O", 0.8311, 0.1484, 0.7008], ["O", 0.1701, 0.9951, 0.8551], ["O", 0.9833, 0.9408, 0.7909], ["O", 0.7734, 0.2949, 0.5333], ["Si", 0.0176, 0.7636, 0.4453], ["O", 0.5193, 0.865, 0.498], ["O", 0.124, 0.7874, 0.5253], ["Si", 0.23, 0.7168, 0.5357], ["O", 0.3648, 0.2164, 0.4752], ["O", 0.9262, 0.6305, 0.9789], ["O", 0.6037, 0.5853, 0.8537], ["O", 0.321, 0.0779, 0.99], ["O", 0.8723, 0.037, 0.0405], ["Si", 0.1113, 0.7401, 0.2025], ["O", 0.2364, 0.4747, 0.738], ["O", 0.1394, 0.3154, 0.9363], ["O", 0.4681, 0.4199, 0.1934], ["O", 0.2291, 0.4947, 0.2495], ["Sm", 0.1686, 0.4799, 0.0062], ["O", 0.3545, 0.0009, 0.5087], ["O", 0.5806, 0.977, 0.2242], ["Sm", 0.361, 0.7058, 0.9845], ["O", 0.2454, 0.3801, 0.5313], ["O", 0.5148, 0.1575, 0.0375], ["O", 0.3538, 0.039, 0.773], ["O", 0.0948, 0.0758, 0.6557], ["O", 0.61, 0.7956, 0.8376], ["O", 0.8545, 0.6606, 0.1924], ["O", 0.5556, 0.4748, 0.3859]]}, "run_times": ["r²SCAN and HSE06 on the channel's crystal in our DFT code (8 atoms): 8 s on 16 vCPUs (Intel Xeon).", "melt, quench and vibrations of the glass with PET-MAD, 6 runs (116 atoms): 2,537 to 2,732 s each on 4 vCPUs (AMD EPYC).", "r²SCAN relaxation of the glass in our DFT code, 6 runs (116 atoms): 136 to 487 s each on 16 vCPUs (AMD EPYC, Intel Xeon).", "levels of the glass in our DFT code, once with HSE06 and twice with dielectric-dependent PBE0, 6 runs (116 atoms): 236 to 790 s each on 16 vCPUs (AMD EPYC, Intel Xeon).", "melt and quench of the insulator on the channel with PET-MAD, 10 runs (296 atoms): 778 to 2,028 s each on 16 vCPUs (AMD EPYC, Intel Xeon).", "r²SCAN relaxation of the stack in our DFT code, 10 runs (392 atoms): 199 to 335 s each on 16 vCPUs (AMD EPYC, Intel Xeon)."]}